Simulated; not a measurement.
{"formula": "Mg2OSe", "space_group": "Pmmn", "property": "point defect", "of": {"defect": "Mg vacancy", "site": ["Mg", "2a", 0.25, 0.25, 0.1697]}, "method": {"name": "HSE06 supercell at one k-point, with the atoms held where r²SCAN left them after a search in PBEsol, and corrected for its size", "program": "VASP 6.6.1, with our DFT code for the band gap and the permittivities, and pydefect 0.10.1 for the correction", "known_error": "This sort of defect wasn't checked systematically, but donors' levels deeper than 0.1 eV were 0.3 eV from measured ones on average, and anion vacancies' 0.5 eV; it binds localised holes less deeply than our study in r²SCAN, by up to 2 eV in the widest gaps."}, "notes": ["At a charge of 0 or above, the vacancy's holes can bond the anions around it in many ways. So further starting structures brought those anions together, or moved one towards the empty site. The most promising new structures, if any, were also relaxed in r²SCAN, and count where it finds them clearly lower. A still lower one isn't ruled out.", "The remaining notes are on the crystal's structure and ground state.", "The gap in r²SCAN is typically 20 to 30% too narrow, by our tests."], "caution": "Some of these results are doubtful; see the notes after them.", "structure": {"origin_choice": 2, "cell": {"a": 3.684, "b": 4.047, "c": 8.092}, "sites": [["Mg", "2a", 0.25, 0.25, 0.1697], ["Mg", "2b", 0.25, 0.75, 0.4538], ["O", "2a", 0.25, 0.25, 0.4237], ["Se", "2a", 0.25, 0.25, 0.8339]], "relaxed_in": "r²SCAN", "starting_structure": "a calculated one from the Alexandria database"}, "values": {"host_band_gap_eV": 3.57, "stable_charges": [0, -1, -2], "further_charges_may_be_stable": true, "transition_levels": [{"charges": "0/-1", "above_valence_band_eV": null, "below_conduction_band_eV": null}, {"charges": "-1/-2", "above_valence_band_eV": 0.51, "below_conduction_band_eV": 3.06}]}, "ground_state": {"method": "r²SCAN", "program": "our DFT code", "energy_above_hull_meV_per_atom": 71, "magnetic_order": "none"}, "notes_on_the_results": {"notes": ["Charges from +2 to −2 were calculated, in a supercell of 64 atoms whose images lie 10.9 Å apart. There, at one mean-value k-point, away from Γ, VASP relaxed 26 defect structures with PBEsol, and then, with r²SCAN, the best at each charge that the defect held. A relaxation stops, often at its first step in the second functional, once it is predicted to gain under 4 meV more in the first or 8 meV in the second, and that gain is counted. One that runs out of steps may have up to 50 meV left. The size correction (after Kumagai and Oba) uses a static permittivity of 12.6 to 15.2 by axis. Of two sites it is on the one that is lowest at a charge of −2, by 0.28 eV in PBEsol. Its other charges were started only there, and on another site its levels may differ.", "VASP then ran HSE06 on two of the defect's structures and on the perfect cell, with the atoms held. Those are the states that were stable in r²SCAN or might become so, and the hybrid hasn't tested any other charge. The valence-band top is the perfect cell's highest level, moved by r²SCAN's step from its k-point to the true top, and the gap of 3.6 eV is HSE06's by our DFT code.", "As the Fermi level rises through the gap, the defect's charge goes from 0 to −1, then −2. (0/−1) isn't settled: at a charge of 0, a further hole may well be held like the one before it, but this method can't show by how much. (−1/−2) lies 0.51 eV above the valence-band top and 3.06 eV below the conduction-band bottom. It isn't known whether the defect can turn positive.", "Counting from the valence-band top, the study from r²SCAN's energies, in the same gap, has (0/−1) not settled; (−1/−2) at 0.80 eV. That study's energy at a charge of −1 isn't plain r²SCAN's, whose self-interaction tends to spread a carrier. The trapped hole's energy is taken from its orbital, as calculated in the same structure without that carrier.", "At a charge of −2, its nearest O (at first 2.06 Å away) moves about 0.25 Å outwards. At a charge of −1, with one unpaired electron and 63% of the atoms' spin on two Se, its nearest O (at first 2.06 Å away) moves about 0.25 Å outwards.", "At a charge of −1 a carrier has a wide orbital, which in so small a cell gains up to 0.14 eV too much by exchange with itself, so it may be bound that much less. With self-interaction taken out, the study in r²SCAN traps a hole 0.80 eV from the valence-band top, at a charge of −1. Methods can differ by half an eV or more on such a carrier, even on one structure.", "HSE06 often makes so wide a gap too narrow, by a few tenths of an eV or, in the widest, by over 2 eV, so levels may lie further from one edge or both than is given, and one just inside the true gap may be missed."]}, "run_times": {"this_property": ["Our DFT code, r²SCAN single point (8 atoms, 72 k-points): 5 s on 4 vCPUs (Intel Xeon 6975P-C).", "Our DFT code, HSE06 single point with band energies (8 atoms, 75 k-points, bands at 3 k-points): 28 s on 16 vCPUs (Intel Xeon).", "Our DFT code, r²SCAN single point with band energies (8 atoms, 160 k-points, bands at 4 k-points): 5 s on 4 vCPUs (AMD EPYC 9R45).", "Our DFT code, r²SCAN DFPT Γ-point phonons, permittivity and Born charges with their ground state (8 atoms, 72 k-points, 500-point k-mesh for the density and further k-points of its own for the field's response): 26 s on 16 vCPUs (AMD EPYC).", "pydefect, finite-size charge corrections, 29 runs: 2 to 4 s each on 4 vCPUs, summing to 79 s.", "Its runs, timed or not, include those on the perfect crystal, and the semilocal search for the defect's structures."]}}